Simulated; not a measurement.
{"formula": "NaMgIrO4", "space_group": "Imma", "property": "refractive index and optical absorption", "method": {"name": "r²SCAN by independent particles, moved to HSE06's gap, without excitons, local fields, phonons or spin–orbit coupling", "program": "dft", "known_error": "We have no test on magnets, and in our tests on 54 other crystals with direct gaps over 1.2 eV, it missed the refractive index measured below the gap by 3% on average."}, "notes": ["Spin–orbit coupling, which is left out, may change the gap and this spectrum.", "The onsets share the error of HSE06's gap. In our one test on a magnet of a 4d or 5d metal HSE06's gap was about 2 eV wider than the measured one, and in 44 magnetic insulators of 3d metals it missed by 0.7 eV on average.", "The remaining notes are on the crystal's structure and ground state.", "With spin–orbit coupling a gap in r²SCAN is usually too narrow, so it needn't be nearer the real one than the gap without.", "The magnetic orders were compared without spin–orbit coupling, which is strong on Ir, and can change which is lowest.", "r²SCAN can choose the wrong magnetic order, or give one to a crystal that really has none."], "caution": "Some of these results are doubtful; see the notes after them.", "values": {"refractive_index_at_long_wavelengths": 2.2, "electronic_permittivity": 4.83, "refractive_index_at_589_nm": 2.44, "refractive_index_at_589_nm_by_polarisation": {"along a": 2.06, "along b": 2.49, "along c": 2.71}, "birefringence_at_long_wavelengths": 0.449, "birefringence_at_589_nm": 0.654, "abbe_number": null, "onset_of_direct_absorption_at_1_per_μm_eV": 2.26, "onset_above_band_gap_eV": 0.23, "onset_of_direct_absorption_at_10_per_μm_eV": 2.64, "direct_absorption_at_589_nm_per_μm": 0, "efficiency_of_an_ideal_solar_cell_0.5_μm_thick_by_direct_absorption_percent": 14.7}, "structure": {"cell": {"a": 6.297, "b": 6.316, "c": 8.53}, "sites": [["Na", "4e", 0, 0.25, 0.6331], ["Mg", "4c", 0.25, 0.25, 0.25], ["Ir", "4a", 0, 0, 0], ["O", "8h", 0, 0.035, 0.2221], ["O", "8i", 0.2009, 0.25, 0.003]], "relaxed_in": "r²SCAN", "starting_structure": "a calculated one from the Alexandria database"}, "ground_state": {"method": "r²SCAN", "program": "dft", "energy_above_hull_meV_per_atom": 30, "magnetic_order": "antiferromagnetic"}, "notes_on_the_results": {"notes": ["Every transition is moved up by 1.24 eV, which makes the least direct gap 2.18 eV, as in HSE06. The band gap in HSE06 is 2.03 eV, and without phonons nothing is absorbed between the two.", "The transition across r²SCAN's least direct gap is forbidden or nearly so: its Kane energy 2|p|²/m is under 0.01 eV. No transition at that point up to 3.0 eV higher has a mean Kane energy of 1 eV.", "Some polarisation reaches 1 per μm at 2.24 eV, and at 2.37 eV all of them do, a spread of 0.13 eV. By axis, it is first reached at 2.37 eV along a, 2.24 eV along b and 2.29 eV along c.", "Up to 9 eV, the mean ε₂, smoothed by 0.1 eV, has 6 peaks, of which the lowest in energy and the most prominent are 3.6 at 2.8 eV, 6.5 at 3.7 eV, 6.1 at 4.1 eV and 5.8 at 6.6 eV.", "The mean index rises by 0.3063 from 656 to 486 nm, for an Abbe number of 4.7, which doesn't count, since the crystal absorbs at or near those wavelengths.", "Sunlight (AM1.5G) offers 13.9 mA/cm² above the band gap of 2.03 eV, of which a film 500 nm thick on a mirror, with no reflection at its front, absorbs 9.3 by direct transitions. With only the radiative loss of a perfect absorber with that gap, a film's efficiency would be 14.7%. That is as uncertain as the absorption near the edge.", "The shift exceeds the gap that it corrects, so the strength of the absorption near the edge is uncertain. Where that absorption is strong, the index is uncertain too, even at long wavelengths. In a magnet one shift for all transitions is crude, and those within an ion's own shell, which colour many such crystals, are missing. If p, d or f levels of Ir form a band edge, spin–orbit coupling mixes them, which can brighten a weak or forbidden transition, though not one that parity forbids, and can shrink the spread between polarisations.", "The remaining notes are on the crystal's structure and ground state.", "Without a U, the gap in r²SCAN of a compound with moments on an open d shell can be several times too narrow.", "By the formula's charges, its Ir has four 5d electrons, and in an octahedron spin–orbit coupling usually leaves such an ion with no moment (J = 0). So the real crystal may well have no moments on Ir, and no order of them. In our tests K₂OsBr₆ and Ba₂YIrO₆ kept their moments even with the coupling, though both are really non-magnetic (Warzanowski et al., doi:10.1103/PhysRevB.108.125120, 2023; and Hammerath et al., arXiv:1707.06027, 2017)."]}, "run_times": {"this_property": ["HSE06 single point with band energies (28 atoms, 24 k-points, bands at 7 k-points, spin-polarised): 78 s on 16 vCPUs (Intel Xeon).", "r²SCAN single point with independent-particle optics (28 atoms, 108 k-points, 217 bands, k·p interpolation between the k-points, spin-polarised): 2.3 min on 16 vCPUs (Intel Xeon).", "r²SCAN single point with independent-particle optics (28 atoms, 108 k-points, 1 k-point for the optics, 55 empty bands, spin-polarised): 41 s on 16 vCPUs (Intel Xeon).", "Together these used 69 vCPU-minutes."]}}